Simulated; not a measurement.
{"formula": "Cd2TeSe", "space_group": "P-4m2", "property": "point defect", "of": {"defect": "Eu on Cd's site"}, "method": {"name": "r²SCAN+rVV10 supercell at one k-point, searched from several starting structures in PBEsol, corrected for its size, and set against HSE06's band edges", "program": "VASP 6.6.1, with our DFT code for the band edges and the permittivity, and pydefect 0.10.1 for the correction", "known_error": "Levels of a 4f shell weren't checked against measurement, but in r²SCAN Eu's lay 1.1 and 2.9 eV nearer the valence band, in two crystals, than an empirical model of spectra puts them; formation energies were 0.5 eV off for Schottky and Frenkel pairs, nearly all in halides, and a like calculation of neutral oxygen vacancies was 0.8 eV off."}, "notes": ["Charges from +1 to −1 were calculated, in a supercell of 48 atoms whose images lie 11.8 Å apart. There, at one mean-value k-point, away from Γ, VASP relaxed ten defect structures with PBEsol, and then, with r²SCAN+rVV10, the best at each charge that the defect held. A relaxation stops, often at its first step in the second functional, once it is predicted to gain under 4 meV more in the first or 8 meV in the second, and that gain is counted. One that runs out of steps may have up to 50 meV left. The size correction (after Kumagai and Oba) uses a static permittivity of 10.3 to 10.4 by axis.", "Where Eu has a partly filled d or f shell, its levels are less sure, since r²SCAN misplaces such a shell. Spin–orbit coupling is left out, though it is strong in the f shell of Eu.", "Each charge's spin was set by Hund's rule. Only the nearest neighbours are listed, so longer bonds may be left out.", "The remaining notes are on the crystal's structure and ground state.", "Without spin–orbit coupling, a narrow gap in r²SCAN+rVV10 of a compound of Sb, Te, Hg or Tl can be too wide as well as too narrow.", "With spin–orbit coupling a gap in r²SCAN+rVV10 is usually too narrow, so it needn't be nearer the real one than the gap without."], "caution": "Some of these results are doubtful; see the notes after them.", "values": {"host_band_gap_eV": 1.35, "stable_charges": [1, 0], "transition_levels": [{"charges": "+1/0", "above_valence_band_eV": 0.21, "below_conduction_band_eV": 1.15}], "formation_energy_with_fermi_level_at_valence_band_top_eV": {"+1": 1.07, "0": 1.28}, "formation_energy_with_fermi_level_in_mid_gap_eV": 1.28, "growth_for_these_energies": {"favours_the_defect": "most", "chemical_potentials_from_elements_at_0_K_eV": {"Eu": -3.25, "Cd": 0.0}, "in_equilibrium_with": ["the phases into which the crystal would decompose, in its place", "solid CdSe from the Materials Project", "solid EuSe from the Materials Project"]}, "unpaired_electrons": {"+1": 6, "0": 7}}, "structure": {"cell": {"a": 4.47, "c": 6.284}, "sites": [["Cd", "2g", 0, 0.5, 0.2679], ["Te", "1a", 0, 0, 0], ["Se", "1c", 0.5, 0.5, 0.5]], "relaxed_in": "r²SCAN+rVV10", "starting_structure": "a calculated one from the Materials Project"}, "ground_state": {"method": "r²SCAN+rVV10", "program": "our DFT code", "energy_above_hull_meV_per_atom": 15, "magnetic_order": "none"}, "notes_on_the_results": {"notes": ["Aligned by the mean electrostatic potential, HSE06's valence-band top lies 0.23 eV below r²SCAN+rVV10's, and its conduction-band bottom 0.22 eV above r²SCAN+rVV10's, whose gap is 0.90 eV with the supercell's settings. These values leave out spin–orbit coupling, which narrows the ground state's gap by 0.22 eV. Unless it is said below, a deep level stays put while those edges move, so its depth changes by that edge's shift.", "At a charge of +1 the hole has a wide orbital made of the band's own states, so that hole's energy is counted from the valence-band top, and moves with it from r²SCAN to HSE06.", "At a charge of +1, with six unpaired electrons and 92% of the atoms' spin on one Eu, it has 2 Se at 2.85 Å and 2 Te at 3.04 Å, where Cd had 2 Se at 2.67 Å and 2 Te at 2.80 Å. At a charge of 0, with seven unpaired electrons and 98% of the atoms' spin on one Eu, it has 2 Se at 2.88 Å and 2 Te at 3.09 Å, where Cd had 2 Se at 2.67 Å and 2 Te at 2.80 Å, and lies 0.3 Å off the site.", "These energies put the crystal 15 meV per atom above its competing phases of other formulas, which is within the functional's error, so it is taken as level with them, which narrows the chemical potentials' range or fixes them.", "The following capture's numbers are only for information, and aren't settled, since a carrier has a wide orbital, which so small a cell confines. At a charge of +1 the defect can capture an electron from the conduction-band bottom, which frees 1.15 eV. The atoms then move, by 2.0 amu^½ Å in mass-weighted distance, and give 0.09 eV to phonons, so the emission peaks at 1.06 eV. Of that relaxation, 0.06 eV is the correction for the cell's size, mostly for the ions' polarisation beyond it. The motion and its forces are only those within the cell. They relax too little within the cell for the phonons' energy to be told from noise, but by a classical estimate the band is 0.16 eV wide at half its height at 300 K. As it came, that energy is 13 meV, for a Huang–Rhys factor of 7.0, which is only for information. The two states' parabolas cross 3.0 eV up, which is the classical barrier to capture without light. Any error in HSE06's gap passes into these energies.", "With the Fermi level at the valence-band top, the formation energy is 3.69 eV at a charge of −1. By these runs that charge is never stable, and in a larger cell the defect may not keep it."]}, "run_times": {"this_property": ["Our DFT code, r²SCAN single point, 2 runs (4 atoms): 7 s (72 k-points) and 9 s (294 k-points) on 4 vCPUs (AMD EPYC).", "Our DFT code, r²SCAN single point with band energies, 3 runs (4 atoms, 245 k-points): from 7 s (bands at 3 k-points) to 16 s (bands at 100 k-points) on 4 vCPUs (AMD EPYC), summing to 33 s.", "Our DFT code, HSE06 single point (4 atoms, 108 k-points): 19 s on 16 vCPUs (AMD EPYC).", "Our DFT code, r²SCAN DFPT Γ-point phonons, permittivity and Born charges with their ground state (4 atoms, 245 k-points, 1,296-point k-mesh for the density and further k-points of its own for the field's response): 25 s on 16 vCPUs (AMD EPYC).", "pydefect, finite-size charge corrections, 11 runs: 2 s each on 4 vCPUs (AMD EPYC), summing to 22 s.", "Its runs, timed or not, include those on the perfect crystal, and any on an element, but not those behind its hull of competing phases."]}}